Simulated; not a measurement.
{"formula": "Y2O2Te", "space_group": "I4/mmm", "property": "point defect", "of": {"defect": "N on Te's site"}, "method": {"name": "HSE06 supercell at one k-point, with the atoms held where r²SCAN left them after a search in PBEsol, and corrected for its size", "program": "VASP 6.6.1, with our DFT code for the band gap and the permittivities, and pydefect 0.10.1 for the correction"}, "notes": ["Charges from +1 to −1 were calculated, in a supercell of 60 atoms whose images lie 11.1 Å apart. There, at one mean-value k-point, away from Γ, VASP relaxed twelve defect structures with PBEsol, and then, with r²SCAN, the best at each charge that the defect held. A relaxation stops, often at its first step in the second functional, once it is predicted to gain under 4 meV more in the first or 8 meV in the second, and that gain is counted. One that runs out of steps may have up to 50 meV left. The size correction (after Kumagai and Oba) uses a static permittivity of 14 to 28 by axis.", "The remaining notes are on the crystal's structure and ground state.", "The gap in r²SCAN is typically 20 to 30% too narrow, by our tests."], "caution": "Some of these results are doubtful; see the notes after them.", "structure": {"cell": {"a": 3.924, "c": 12.464}, "sites": [["Y", "4e", 0, 0, 0.3367], ["O", "4d", 0, 0.5, 0.25], ["Te", "2a", 0, 0, 0]], "relaxed_in": "r²SCAN", "starting_structure": "a calculated one from the Materials Project"}, "values": {"host_band_gap_eV": 1.65, "stable_charges": null, "transition_levels": [{"charges": "+1/-1", "above_valence_band_eV": null, "below_conduction_band_eV": null}]}, "ground_state": {"method": "r²SCAN", "program": "our DFT code", "energy_above_hull_meV_per_atom": 0, "magnetic_order": "none"}, "notes_on_the_results": {"notes": ["VASP then ran HSE06 on three of the defect's structures and on the perfect cell, with the atoms held. Those are the states that were stable in r²SCAN or might become so, and the hybrid hasn't tested any other charge. The valence-band top is the perfect cell's highest level, moved by r²SCAN's step from its k-point to the true top, and the gap of 1.7 eV is HSE06's by our DFT code. These values leave out spin–orbit coupling, which narrows the ground state's gap by 0.02 eV.", "As the Fermi level rises through the gap, the defect's charge seems to go from +1 to −1. (+1/−1) isn't settled: at a charge of 0, the study in r²SCAN, with self-interaction taken out, traps its electron, and the hybrid binds it less than that study does, and by under 0.6 eV if at all, on a structure from that study. Whatever that state's energy, the charges +1 and −1 cross 1.51 eV above the valence-band top and 0.14 eV below the conduction-band bottom, so the donor level is at least that deep. The charge of −1 may not be stable at all, since the state at a charge of 0 may lie lower.", "Counting from the valence-band top, the study from r²SCAN's energies, in the same gap, has (+1/0) at 1.34 eV; (0/−1) unsettled at 1.59 eV. That study's energy at a charge of 0 isn't plain r²SCAN's, whose self-interaction tends to spread a carrier. The trapped electron's energy is taken from its orbital, as calculated in the same structure without that carrier.", "At a charge of −1, it has 4 Y at 2.17 to 3.56 Å, 2 Te at 3.25 to 3.44 Å and 4 O at 3.36 to 3.47 Å, where Te had 10 Y at 3.44 to 4.20 Å, 8 O at 3.68 Å and 4 Te at 3.92 Å (of which 6 Y are now 3.82 to 4.69 Å away, 4 O are now 4.33 to 4.43 Å away and 2 Te are now 4.46 to 4.61 Å away), and lies 1.4 Å off the site. At a charge of +1, it has 2 Te at 2.14 to 3.98 Å, 4 Y at 2.52 to 2.89 Å and 2 O at 3.13 Å, where Te had 10 Y at 3.44 to 4.20 Å, 8 O at 3.68 Å and 4 Te at 3.92 Å (of which 6 Y are now 4.65 to 5.05 Å away, 6 O are now 4.03 to 5.06 Å away and 2 Te are now 4.36 to 5.49 Å away), and lies 2.1 Å off the site.", "With self-interaction taken out, the study in r²SCAN traps an electron 0.31 eV from the conduction-band bottom, at a charge of 0. Methods can differ by half an eV or more on such a carrier, even on one structure.", "These further numbers aren't settled. A state at a charge of 0 isn't counted, since a carrier is bound less than in r²SCAN with its self-interaction taken out. If it is counted, then by HSE06's own states, at +1, 0 and −1, (+1/0) lies 0.04 eV inside the conduction band.", "At a charge of +1 it has moved so far that it is really an interstitial beside a vacancy. Only the nearest neighbours are listed, so longer bonds may be left out."], "on_the_method": {"known_error": "Only two deep acceptors' levels were checked, which were 0.06 and 0.13 eV deeper than measured."}}, "run_times": {"this_property": ["Our DFT code, r²SCAN single point (5 atoms, 100 k-points): 4 s on 4 vCPUs (AMD EPYC).", "Our DFT code, HSE06 single point with band energies (5 atoms, 147 k-points, bands at 4 k-points): 6.1 min on 16 vCPUs (AMD EPYC).", "Our DFT code, r²SCAN single point with band energies (5 atoms, 243 k-points, bands at 4 k-points): 5 s on 4 vCPUs (AMD EPYC).", "Our DFT code, r²SCAN DFPT Γ-point phonons, permittivity and Born charges with their ground state (5 atoms, 147 k-points, further k-points of its own for the field's response): 34 s on 4 vCPUs (AMD EPYC).", "pydefect, finite-size charge corrections, 16 runs: 2 to 8 s each on 4 vCPUs, summing to 52 s.", "Its runs, timed or not, include those on the perfect crystal, and the semilocal search for the defect's structures."]}}